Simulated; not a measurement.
{"title": "A matched pair for the selective deposition of Mo: Mo(MeCp)(CO)₂(NO), with no inhibitor, on W(110) and on Si₃N₄", "precursor": "Mo(MeCp)(CO)₂(NO) [dicarbonyl(methylcyclopentadienyl)(nitrosyl)molybdenum]", "co-reactant": "H₂ [hydrogen]", "series": ["Selective deposition: each precursor, with no inhibitor, on two surfaces. The first is bare W(110), and the second is amorphous Si₃N₄ with 4.3 NH₂ and 4.3 NH per nm²"], "method": "Plane-wave PAW DFT, on periodic slabs. Learned potentials quenched any glass and proposed the poses and paths, and r²SCAN+rVV10 refined the lowest, so it gives the structures, bond lengths and charges. The other functionals' energies are single points on those structures, with hybrids only where the slab has a gap. A lower pose or path may exist, and only a few sorts of first reaction were searched.", "known_errors": "Such calculations failed our test of whether they predict a measured selectivity. A kinetic rule, which we fixed beforehand, turned their energies into a call of growth on one surface, on the other, or with no selectivity. It was right for 22 of 50 published cases (44%), where always saying “no selectivity” is right for 25. Of the 25 selective cases it got 6 and had 3 backwards, and it called 9 of the other 25 selective. Where all the functionals agreed it was right for 19 of 38. On 24 further cases it got 11, as does that same guess. This tests the slabs, the energies and that rule together, and says nothing of any one energy's accuracy. The simpler comparisons of rates that are given here weren't tested themselves, and neither they nor the methods' agreement should be read as a forecast of whether or where a film grows. Each surface is one small, ideal patch, which is taken to stay as it is. A rate is that of the most reactive site that was found, however scarce, so a face with few such sites can seem as reactive as one with many. Steps, grain boundaries, dirt, later reactions, the precursor's decomposition in the gas and the growth of nuclei are left out, so a ratio of first steps' rates isn't a film's selectivity. This method's transition states missed our check against measurements: r²SCAN+rVV10 put 18 of 19, mostly of small molecules on silicon and metals, lower against the gas than experiments do, and was off by 0.38 eV on average (76% of their mean size, or 3.7 decades in a rate at 250 °C), and rev-vdW-DF2 by 0.30 eV (59%). A second check judged r²SCAN+rVV10's mean errors by pass marks that we fixed beforehand. Its measurements are mostly of small molecules, and its desorptions mostly of weakly bound ones, near 200 K. The 55 free-energy barriers to desorption from metals were 22% off, mostly too high, which passes, but is no better than guessing one value for all (rev-vdW-DF2 was 30% off, mostly too low, and misses). Without Au and Ag r²SCAN+rVV10's error is 32%, which would miss. The 31 on bare oxides and graphite were 18% off, which passes (rev-vdW-DF2 was 29% off, and misses). The 20 prefactors of desorption were 1.5 decades off, mostly too high, which only just passes, but is no better than guessing one value for all. The 16 free-energy barriers to a first reaction on metals were 26% off, mostly too low, which misses (rev-vdW-DF2 was 26% off, mostly too low, and misses). The 14 free-energy barriers to a layer's decomposition on metals were 51% off, mostly too high, which misses, and is no better than guessing one value for all (rev-vdW-DF2 was 50% off, and misses). The worst was four times too high, in a perfect layer that left its fragments no free site, and 3 more layers gave no value. The 10 chances that a precursor reacts at a collision were 4.2 decades off, too high in 8, which misses, and is no better than guessing one value for all (rev-vdW-DF2 was 4.0 decades off, too high in 8, and misses). About half of those references are our estimates from the dose that saturates a face, whereas the calculation is for its best site. The 12 chances that H₂ or CH₄ reacts at a collision with a metal were 1.6 decades off, too high in 12, which passes (rev-vdW-DF2 was 1.0 decades off, too high in 10, and passes). The 43 full layers' densities were 27% off, which misses. On metals the outcome was right for 42 of 43 molecules that react on heating, and 18 of 27 that leave whole, which misses. Another 5 of its slowest cases hadn't ended. No rate was checked for a precursor of Mo, Ru or Hf, on a native oxide, or for any precursor on a layer. The Si₃N₄ slab isn't in its lowest form. The values here count from the slab as it was prepared, unless they say otherwise.", "definitions": "Energies are electronic ones, in eV, with no zero-point term. A binding energy, a top and a reaction energy count from the surface and the molecule apart, and are negative where they lie lower. A reaction's top is its highest saddle, or what stands in for one, and its products may lie higher still. Its barrier is that top above the whole molecule's bound state, as it's given. No barrier was searched between that state and the gas or a path's start, so the desorption barrier is taken as the binding's size. A reaction's values are those of the site where its path was followed, and its product may lie lower at another. A table of the fastest reaction's rates takes each method's own fastest at each temperature. A star marks what is bound to the surface, and ·H a molecule or ligand that has taken up a hydrogen.", "rates": {"about": "Rates are by transition-state theory, from each named method's energies on r²SCAN+rVV10's structures, with a value for each temperature. The spread is the range of the methods' logarithms. rev-vdW-DF2 and optB88-vdW are close kin, so their agreement shows little. Gases are ideal, with their translation, rigid rotation, symmetry number and spin. Calculated vibrations are r²SCAN+rVV10's harmonic ones, of the whole molecule and of the surface's light atoms that it engages. A small imaginary one counts as real, and any under 50 cm⁻¹ is raised to that. Estimated vibrations come from a rule of ours, which turns a gas's rigid motions into soft vibrations and is fitted to calculated ones, so their prefactors are only typical ones. On 919 calculated states, most of them outside that fit, it misses the free energy's thermal part by 12% on average (about 13-fold in a rate at 280 °C), and by far more with bulky ligands, so it's shifted to match a like calculated state where there is one. Where H₂ meets a precursor's fragment, the estimate for a top or an added product is instead the median of the like calculated ones, which misses those by 7% on average. Every site is taken to cover 0.2 nm², to match the calculated one, to ignore its neighbours and to trap each molecule that strikes it while it's empty. Desorption follows from that by detailed balance. “At once” marks a constant over kT/h, about 10¹³ s⁻¹, where this theory fails and no spread is given. A reaction's rate is how fast an unreacted site is converted for good, if that were its only reaction. A product can fall back until its by-product leaves, or until a further step uses it up, which is assumed to take a second. Only the time that a site spends unreacted is counted, so a rate can exceed that step's. A reaction with no barrier, whose product lies below the bound molecule, is taken straight from the gas, with no wait as that molecule, so its rate is an upper limit. An H atom that splits off an arriving molecule on a metal is assumed not to return. The rate includes the wait for a molecule, so it can't exceed the collisions, and methods that all reach that limit may still differ on the barrier. Tunnelling, other conformers and a weakly bound molecule's free gliding are left out, so the spread isn't the whole error. These are single steps on an ideal face, and not rates of growth.", "celsius": [150, 250, 350], "pressures_Pa": {"precursor": 10, "co-reactant": 100}}, "surfaces": {"W(110)": {"is": "bare W(110)", "work_function_eV": {"r²SCAN+rVV10": 4.99}}, "Si₃N₄": {"is": "amorphous Si₃N₄ with 4.3 NH₂ and 4.3 NH per nm²", "note": "This is one patch of 1.2 nm² of one glass, whose sites differ from each other and from other patches'. Its top has tetrahedra that share an edge, which may be unusually reactive.", "slab's_band_edges_from_the_vacuum_eV": {"r²SCAN+rVV10": {"highest_filled": -4.53, "lowest_empty": -0.76}, "HSE06-D3(BJ)": {"highest_filled": -5.15, "lowest_empty": -0.75}}}}, "precursor_on_the_clean_surfaces": {"W(110)": {"cell": "1.13 nm², 64 atoms before the gas, 3×3 k-points and 540 eV", "doubts": ["Some of these results are doubtful; see the notes after them."], "whole_molecule": {"held_by": "4 bonds between its Mo and the face's W, 6 bonds between its C and the face's W, 3 bonds between its N and the face's W and 3 bonds between its O and the face's W", "shortest_distances_Å": {"its Mo to the face's W": 2.66, "its C to the face's W": 2.06, "its N to the face's W": 2.02}, "its_most_stretched_bond": "N–O, by 24%", "bader_charge_of_the_bound_molecule_e": -3.11, "binding_energy_eV": {"r²SCAN+rVV10": -7.07, "rev-vdW-DF2": -6.22, "optB88-vdW": -6.0, "spread": "1.07 eV (15%)"}, "vibrations": "calculated", "desorption": {"log10_prefactor_per_second_at_250_C": 21.7, "log10_rate_constant_per_second": {"r²SCAN+rVV10": [-62.9, -46.7, -35.7], "rev-vdW-DF2": [-52.8, -38.5, -28.9], "optB88-vdW": [-50.1, -36.4, -27.1], "spread": [12.8, 10.3, 8.6]}}}, "fastest_reaction_by_r²SCAN+rVV10_at_250_C": {"equation": "Mo(MeCp)(CO)₂(NO) → O* + C₈H₇MoNO₂*", "doubts": ["Some of these results are doubtful; see the notes after them."], "sort": "scission of its N–O bond", "bader_charge_of_the_gas's_atoms_at_its_end_e": -4.17, "reaction_energy_eV": {"r²SCAN+rVV10": -11.29, "rev-vdW-DF2": -10.16, "optB88-vdW": -9.91, "spread": "1.38 eV (12%)"}, "vibrations": "calculated", "notes_on_the_results": {"doubts": ["No barrier was found on the path to its product, so its rate is an upper limit."]}}, "log10_rate_of_the_fastest_reaction_per_site_per_second": {"r²SCAN+rVV10": [4.2, 4.2, 4.1], "rev-vdW-DF2": [4.2, 4.2, 4.1], "optB88-vdW": [4.2, 4.2, 4.1], "spread": [0.0, 0.0, 0.0]}, "other_reactions": [{"equation": "Mo(MeCp)(CO)₂(NO) → Mo(MeCp)(CO)(NO)* + CO*", "r²SCAN+rVV10": {"top_eV": -6.61, "reaction_energy_eV": -7.12}, "notes_on_the_results": {"doubts": ["At 250 °C its product mostly falls back."]}}], "notes_on_the_results": {"doubts": ["The bound molecule has a bond far longer than in the gas (N–O, by 24%), so it's only loosely called whole."]}}, "Si₃N₄": {"cell": "1.16 nm², 105 atoms before the gas, 1×1 k-points and 540 eV", "doubts": ["Some of these results are doubtful; see the notes after them."], "whole_molecule": {"held_by": "no bond or hydrogen bond, going by distances", "shortest_distances_Å": {"its Mo to the face's H": 3.07}, "bader_charge_of_the_bound_molecule_e": -0.04, "binding_energy_eV": {"r²SCAN+rVV10": -0.87, "rev-vdW-DF2": -0.76, "optB88-vdW": -1.0, "HSE06-D3(BJ)": -1.0, "ωB97M-V": -0.97, "spread": "0.24 eV (28%)"}, "vibrations": "calculated", "desorption": {"log10_prefactor_per_second_at_250_C": 18.1, "log10_rate_constant_per_second": {"r²SCAN+rVV10": [9.0, 10.7, 11.9], "rev-vdW-DF2": [10.3, 11.8, 12.8], "optB88-vdW": [7.5, 9.5, 10.9], "HSE06-D3(BJ)": [7.4, 9.4, 10.8], "ωB97M-V": [7.8, 9.8, 11.1], "spread": [2.9, 2.4, 2.0]}}}, "fastest_reaction_by_r²SCAN+rVV10_at_250_C": {"equation": "Mo(MeCp)(CO)₂(NO) → Mo(MeCp)(CO)(NO)* + CO", "sort": "loss of its CO to the gas", "lengths_at_its_top_Å": {"Mo–C, parting": 2.54, "Mo–N, forming": 2.22}, "barrier_eV": {"r²SCAN+rVV10": 1.27, "rev-vdW-DF2": 1.29, "optB88-vdW": 1.26, "HSE06-D3(BJ)": 1.28, "ωB97M-V": 1.16, "spread": "0.13 eV (10%)"}, "top_eV": {"r²SCAN+rVV10": 0.4, "rev-vdW-DF2": 0.53, "optB88-vdW": 0.27, "HSE06-D3(BJ)": 0.28, "ωB97M-V": 0.19, "spread": "0.34 eV (85%)"}, "reaction_energy_with_the_by_product_in_the_gas_eV": {"r²SCAN+rVV10": 0.24, "rev-vdW-DF2": 0.35, "optB88-vdW": 0.14, "HSE06-D3(BJ)": -0.01, "ωB97M-V": -0.22, "spread": "0.57 eV (237%)"}, "desorption_barrier_of_the_by_product_eV": {"r²SCAN+rVV10": 0.2, "rev-vdW-DF2": 0.17, "optB88-vdW": 0.24, "HSE06-D3(BJ)": 0.2, "ωB97M-V": 0.2, "spread": "0.07 eV (35%)"}, "vibrations": "calculated", "log10_prefactor_per_second_at_250_C": 12.5}, "log10_rate_of_the_fastest_reaction_per_site_per_second": {"r²SCAN+rVV10": [-7.2, -6.1, -5.4], "rev-vdW-DF2": [-8.7, -7.3, -6.4], "optB88-vdW": [-5.6, -4.8, -4.3], "HSE06-D3(BJ)": [-5.7, -4.9, -4.4], "ωB97M-V": [-4.7, -4.1, -3.7], "spread": [4.0, 3.2, 2.7]}, "other_reactions": [{"equation": "N–H* + Mo(MeCp)(CO)₂(NO) → N–Mo(CO)₂(NO)* + MeCpH", "r²SCAN+rVV10": {"top_eV": 0.62, "reaction_energy_with_the_by_product_in_the_gas_eV": 0.72, "the_same_with_the_product_settled_to_a_lower_form_which_the_rates_do_not_use_eV": 0.35}}], "notes_on_the_results": {"doubts": ["D3's coefficients for Mo switch near these structures, by a step of about 0.09 eV for each such atom, so HSE06-D3(BJ)'s values are less sure."]}}}, "co_reactant_on_the_clean_surface": {"W(110)": {"cell": "1.13 nm², 64 atoms before the gas, 3×3 k-points and 510 eV", "doubts": ["Some of these results are doubtful; see the notes after them."], "whole_molecule": {"held_by": "2 bonds between its H and the face's W", "shortest_distances_Å": {"its H to the face's W": 1.87}, "its_most_stretched_bond": "H–H, by 21%", "bader_charge_of_the_bound_molecule_e": -0.18, "binding_energy_eV": {"r²SCAN+rVV10": -0.57, "rev-vdW-DF2": -0.42, "optB88-vdW": -0.35, "spread": "0.22 eV (39%)"}, "vibrations": "calculated", "desorption": {"log10_prefactor_per_second_at_250_C": 14.7, "log10_rate_constant_per_second": {"r²SCAN+rVV10": [8.5, 9.7, 10.5], "rev-vdW-DF2": [10.3, 11.1, 11.7], "optB88-vdW": [11.1, 11.8, 12.3], "spread": [2.6, 2.1, 1.8]}}}, "fastest_reaction_by_r²SCAN+rVV10_at_250_C": {"equation": "H₂ → H* + H*", "sort": "scission of its H–H bond", "lengths_at_its_top_Å": {"H–H, parting": 1.04}, "bader_charge_of_the_gas's_atoms_at_its_end_e": -0.98, "barrier_eV": {"r²SCAN+rVV10": 0.03, "rev-vdW-DF2": 0.04, "optB88-vdW": 0.05, "spread": "0.02 eV"}, "top_eV": {"r²SCAN+rVV10": -0.55, "rev-vdW-DF2": -0.38, "optB88-vdW": -0.3, "spread": "0.25 eV (45%)"}, "reaction_energy_eV": {"r²SCAN+rVV10": -1.77, "rev-vdW-DF2": -1.44, "optB88-vdW": -1.34, "spread": "0.43 eV (24%)"}, "vibrations": "calculated"}, "log10_rate_of_the_fastest_reaction_per_site_per_second": {"r²SCAN+rVV10": [6.3, 6.2, 6.2], "rev-vdW-DF2": [6.3, 6.2, 6.1], "optB88-vdW": [6.2, 6.2, 6.1], "spread": [0.1, 0.0, 0.1]}, "notes_on_the_results": {"doubts": ["The bound molecule has a bond far longer than in the gas (H–H, by 21%), so it's only loosely called whole."]}}}, "co_reactant_on_what_the_precursor_leaves_at_250_C": {"Si₃N₄": {"the_fragment": "It's the product of Mo(MeCp)(CO)₂(NO) → Mo(MeCp)(CO)(NO)* + CO. The fragment is taken as given. By r²SCAN+rVV10 at 250 °C and 10 Pa it forms at 10^-6.1 s⁻¹ for each site. An atom that is called the face's may be the fragment's.", "cell": "1.16 nm², 123 atoms before the gas, 1×1 k-points and 540 eV", "whole_molecule": {"held_by": "no bond or hydrogen bond, going by distances", "shortest_distances_Å": {"its H to the face's N": 2.69}, "bader_charge_of_the_bound_molecule_e": -0.01, "binding_energy_eV": {"r²SCAN+rVV10": -0.09, "rev-vdW-DF2": -0.09, "optB88-vdW": -0.11, "HSE06-D3(BJ)": -0.11, "ωB97M-V": -0.11, "spread": "0.02 eV"}, "vibrations": "calculated", "desorption": {"log10_rate_constant_per_second": {"r²SCAN+rVV10": ["at once", "at once", "at once"], "rev-vdW-DF2": ["at once", "at once", "at once"], "optB88-vdW": ["at once", "at once", "at once"], "HSE06-D3(BJ)": ["at once", "at once", "at once"], "ωB97M-V": ["at once", "at once", "at once"]}}}, "fastest_reaction_by_r²SCAN+rVV10_at_250_C": {"equation": "Mo(MeCp)(CO)(NO)* + H₂ → Mo(MeCp)(CO)(NO)(H₂), which leaves the face", "sort": "displacement of the whole fragment from the face", "lengths_at_its_top_Å": {"Mo–N, parting": 2.74, "Mo–H, forming": 1.76}, "barrier_eV": {"r²SCAN+rVV10": 0.95, "rev-vdW-DF2": 1.02, "optB88-vdW": 1.05, "HSE06-D3(BJ)": 1.0, "ωB97M-V": 1.06, "spread": "0.11 eV (12%)"}, "top_eV": {"r²SCAN+rVV10": 0.86, "rev-vdW-DF2": 0.93, "optB88-vdW": 0.93, "HSE06-D3(BJ)": 0.89, "ωB97M-V": 0.95, "spread": "0.09 eV (10%)"}, "reaction_energy_with_the_by_product_in_the_gas_eV": {"r²SCAN+rVV10": 1.03, "rev-vdW-DF2": 0.97, "optB88-vdW": 1.22, "HSE06-D3(BJ)": 1.15, "ωB97M-V": 1.12, "spread": "0.25 eV (24%)"}, "desorption_barrier_of_the_by_product_eV": {"r²SCAN+rVV10": 0.91, "rev-vdW-DF2": 0.79, "optB88-vdW": 1.03, "HSE06-D3(BJ)": 1.0, "ωB97M-V": 0.99, "spread": "0.24 eV (26%)"}, "vibrations": "calculated", "log10_prefactor_per_second_at_250_C": 10.9}, "log10_rate_of_the_fastest_reaction_per_site_per_second": {"r²SCAN+rVV10": [-7.9, -5.8, -4.3], "rev-vdW-DF2": [-8.7, -6.4, -4.9], "optB88-vdW": [-8.8, -6.5, -4.9], "HSE06-D3(BJ)": [-8.3, -6.1, -4.6], "ωB97M-V": [-9.0, -6.6, -5.0], "spread": [1.1, 0.8, 0.7]}, "other_reactions": [{"equation": "Mo(MeCp)(CO)(NO)* + H₂ → MoH(MeCp)(CO)(NO)* + H*, with that H on an atom that held the fragment", "doubts": ["Its top is the highest structure on the lowest way through all that DFT's search calculated, and may be no true saddle.", "Some of these results are doubtful; see the notes after them."], "r²SCAN+rVV10": {"top_eV": 0.91}, "notes_on_the_results": {"doubts": ["At 250 °C its product mostly falls back.", "A stretch of that way, between two like minima, has no located saddle, and a higher one may lie there.", "At its path's end the fragment's metal has lost its last bond to the face, which the equation doesn't show."]}}, {"equation": "Mo(MeCp)(CO)(NO)* + H₂ → MoH(CO)(NO)* + MeCpH", "r²SCAN+rVV10": {"top_eV": 1.24, "reaction_energy_with_the_by_product_in_the_gas_eV": 1.13}}]}}, "comparison": {"about": "These are calculated steps on ideal slabs, and no forecast of whether or where a film grows, even where the methods agree. A rule that we built on such steps called 22 of 50 published cases of selective deposition rightly (44%), where always saying “no selectivity” gets 25. What follows comes from the same states as the rates above. The precursor's uptake is how often an empty site gains it for at least a second. Where the bound molecule stays that long, every collision is assumed to count, less any that a calculated saddle before that state turns back. Otherwise it's the collisions times the chance of its likeliest reaction that leaves its central atom there. It has a range where a product can fall back or carry that atom off, or where the whole molecule, if it ignored its neighbours, would fill most sites but leaves within a second, as the further step that uses that state up takes a second or no time. Where r²SCAN+rVV10 has a by-product leave within that second, its calculated exit is the further step, and gives no range.", "log10_of_the_precursor's_uptake_on_W(110)_over_that_on_Si₃N₄": {"r²SCAN+rVV10": [11.4, 10.3, 9.5], "rev-vdW-DF2": [12.9, 11.5, 10.5], "optB88-vdW": [9.8, 9.0, 8.4], "spread": [3.1, 2.5, 2.1]}, "at_250_C": "By r²SCAN+rVV10, on W(110) the precursor binds by 7.1 eV and stays, and is assumed to be taken up at every collision, which is an upper limit, as any barrier on its way in is left out. On W(110) its bound state already has a bond far longer than in the gas, and so is partly reacted. On Si₃N₄ the precursor is taken up by reacting (Mo(MeCp)(CO)₂(NO) → Mo(MeCp)(CO)(NO)* + CO), at about 10^-6 s⁻¹. Its calculated uptake is at least tenfold faster on W(110) by all 3 methods."}, "run_times": {"about": "Measured hours of all the calculations that this pair draws on, most of which other records share. A card is a GPU.", "programs": ["dft", "dft", "PET-MAD-S 1.6.0", "simple-dftd3 1.7"], "r²SCAN+rVV10": {"core_hours": 942.33, "card_hours": 0.13}, "rev-vdW-DF2": {"core_hours": 31.81}, "optB88-vdW": {"core_hours": 37.82}, "HSE06-D3(BJ)": {"core_hours": 39.49, "card_hours": 0.02}, "ωB97M-V": {"core_hours": 182.37, "card_hours": 0.05}, "searches, and other runs": {"core_hours": 257.61, "card_hours": 0.16}}}